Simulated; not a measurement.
{"formula": "MoO3", "space_group": "Pc", "property": "Bader charges", "method": {"name": "r²SCAN+rVV10, with Bader's analysis of the density", "program": "our DFT code", "known_error": "In our tests on over 100 crystals, our DFT code's and VASP's mean charges of an element differed by 0.01 e in the median, and by about 0.3 e at most, in perchlorates, where our DFT code's match a calculation with all the electrons."}, "notes": ["A Bader charge is not an oxidation state: in a salt it's usually smaller, and in an alloy it also counts how the atoms share the space.", "Our own script averages the atoms' charges, and gives any maximum of the density on a bond between two like atoms of a non-metal or metalloid to those atoms.", "The remaining notes are on the crystal's structure and ground state.", "The gap in r²SCAN+rVV10 is typically 20 to 30% too narrow, by our tests."], "caution": "The crystal's structure or ground state is in some doubt; see the notes after the results.", "structure": {"cell": {"a": 7.474, "b": 5.168, "c": 5.364, "beta": 90.73}, "sites": [["Mo", "2a", 0, 0.2684, 0], ["Mo", "2a", 0.4997, 0.2498, 0.0074], ["O", "2a", 0.0689, 0.452, 0.6666], ["O", "2a", -0.018, 0.0423, 0.2409], ["O", "2a", 0.2742, 0.1612, -0.0282], ["O", "2a", 0.5693, -0.0465, 0.7526], ["O", "2a", 0.4804, 0.548, 1.1624], ["O", "2a", 0.7732, 0.3379, 0.942]], "relaxed_in": "r²SCAN+rVV10", "starting_structure": "a calculated one from the Alexandria database"}, "values": {"mean_charges_e": {"Mo": 2.88, "O": -0.96}, "mean_basin_volumes_Å3": {"Mo": 8.9, "O": 14.2}}, "ground_state": {"method": "r²SCAN+rVV10", "program": "our DFT code", "energy_above_hull_meV_per_atom": 17, "magnetic_order": "none"}, "notes_on_the_results": {"notes": ["The remaining notes are on the crystal's structure and ground state.", "The crystal's relaxation moved far from the starting structure.", "The crystal's strongest bonds, judged by their lengths, formed layers before its relaxation, and now form a three-dimensional network.", "The crystal lies 17 meV per atom above another structure of this formula, in space group P2_1/c."]}, "run_times": {"this_property": ["Our DFT code, r²SCAN+rVV10 single point with Bader charges (16 atoms, 200 k-points): 18 s on 16 vCPUs (AMD EPYC)."]}}